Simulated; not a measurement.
{"formula": "V3S4", "space_group": "P6_3/m", "property": "magnetocrystalline anisotropy and orbital moments", "method": {"name": "r²SCAN with spin–orbit coupling, by second variation with a local stand-in for r²SCAN's exchange–correlation kernel in the spins' response", "program": "dft", "known_error": "On 20 ferromagnetic metals in our tests, given their measured structures and orders, it had the measured easy direction for 15 and the anisotropy constant within a factor of two for 10, but another order can reverse its sign."}, "notes": ["These values belong to the calculated collinear order, which may well not be the real one, and another order would have others.", "The finest k-mesh has 768 points, with 274 empty bands and a smearing of 0.1 eV.", "An element's sites are numbered as they come in the structure.", "The remaining notes are on the crystal's structure and ground state.", "A real form can lie above another if it is made at high pressure or temperature. DFT can also misrank two forms, as r²SCAN puts rutile above anatase, and hcp Co above bcc.", "r²SCAN can give a metal moments that are too large, or that the real one lacks, and can choose the wrong order.", "r²SCAN's large moments on V made several metals' volumes over 5% too large in our tests."], "caution": "Some of these results are doubtful; see the notes after them.", "structure": {"cell": {"a": 9.297, "c": 3.442}, "sites": [["V", "6h", 0.4857, 0.1306, 0.25], ["S", "2c", "1/3", "2/3", 0.25], ["S", "6h", 0.3551, 0.3091, 0.25]], "relaxed_in": "r²SCAN", "starting_structure": "a measured one from the Crystallography Open Database"}, "values": {"anisotropy_constant_MJ_per_m3": null}, "ground_state": {"method": "r²SCAN", "program": "dft", "energy_above_hull_meV_per_atom": 47, "magnetic_order": "antiferromagnetic"}, "notes_on_the_results": {"notes": ["None of the figures below is given as a value, since r²SCAN loses the gap that the crystal has in its ground state.", "Spin–orbit coupling is added to the collinear state by second variation. In r²SCAN the spin moments within atomic spheres are V ±1.70, ±1.66 and ±1.59; S2 ±0.03 μB.", "The easiest direction comes out as [−0.25 0.31 1]. Spins along [1 0.80 0.41] cost 0.0176 meV per magnetic atom more, and along [0.04 −0.27 1], the hardest, 0.0298. The barrier between the first two is K = 0.066 MJ/m³, to within about 0.110 from the k-points and their smearing. The order has less symmetry than the crystal, and this is for the domain whose spins are reversed by the shortest step along [110] and kept by that along a.", "Orbital moments within atomic spheres, in second variation, with the spins along [−0.25 0.31 1] and then along [1 0.80 0.41], and positive where parallel to the atom's spin: V −0.020 and −0.020 μB.", "In the calculated order, spins are opposed in 7/12 of the V–V pairs at 3.10 Å and in all at 3.44 Å. The real crystal's pattern can be another.", "The remaining notes are on the crystal's structure and ground state.", "Its volume ends 8% larger than in the measured structure from which it began, which is beyond the usual error.", "The crystal lies 47 meV per atom above another structure of this formula, a measured one (COD 1537894) in space group C2/m.", "A non-collinear magnetic order, of which none was calculated, is likely to be lower.", "In its magnetic order, a distortion strains the crystal by up to 0.8% and shifts atoms by up to 0.04 Å, which is averaged out in the structure that is given.", "The ground state's bands, in r²SCAN, touch or overlap only slightly, and that functional can close a real gap."]}, "run_times": {"this_property": ["r²SCAN single point with force-theorem magnetic anisotropy, 2 runs (28 atoms, 96 k-points, spin-polarised): 4.8 min and 15 min (768-point k-mesh for the non-self-consistent bands) on 16 vCPUs (AMD EPYC).", "pymatgen, Ewald sums of magnetic dipoles: 1 s on 4 vCPUs (AMD EPYC).", "Together these used 5.2 vCPU-hours."]}}